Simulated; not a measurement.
{"formula": "RbF", "space_group": "Fm-3m", "property": "the elastic constants, and the bulk, shear and Young's moduli", "method": {"name": "small strains, starting from the crystal as relaxed in BLYP", "program": "our DFT code", "run_in": "BLYP", "as_run": ["Our DFT code strained the relaxed crystal, in BLYP."], "in_general": "The cell is strained slightly along each independent direction, its atoms are relaxed, and the elastic constants are read from the stresses, in the ground state's own method and magnetic order. The moduli are Hill's means for a dense polycrystal at 0 K. They say how a perfect crystal gives at first, and nothing of when it yields or breaks. Our DFT code, VASP or ABINIT gives the forces and stresses, and our own scripts fit the constants to them. Outside our DFT code they also relax the atoms, and they correct VASP's stress for its cutoff."}, "notes": ["Our DFT code strained the relaxed crystal, in BLYP."], "structure": {"cell": {"a": 5.805}, "sites": [["Rb", "4a", 0, 0, 0], ["F", "4b", 0.5, 0.5, 0.5]], "relaxed_in": "BLYP", "starting_structure": "a measured one from the Crystallography Open Database"}, "values": {"bulk_modulus_in_GPa": 23, "shear_modulus_in_GPa": 13, "Young's_modulus_in_GPa": 33}, "notes_on_the_results": {"notes": ["Elastic constants in GPa (atoms relaxed under strains of about 1%): C₁₁ = 45.5, C₁₂ = 12.2, C₄₄ = 11.0.", "A polycrystal, by Hill's mean: bulk modulus 23.3 GPa, shear modulus 13.0 GPa, Young's modulus 32.9 GPa, Poisson's ratio 0.26."]}, "run_times": {"this_calculation": ["Our DFT code, BLYP relaxation in a fixed cell for the elastic constants, 2 runs (2 atoms, 7×7×7 k-mesh, 1 step): 1 s each on 4 vCPUs (Intel Xeon)."]}}